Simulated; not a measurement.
{"subject": "Segregation of S in place of Si to the coincidence interface of Si-terminated CoSi2(111) with Ta-terminated WC-type TaN(0001)", "series": ["Guests in place of Si at the coincidence interface of Si-terminated CoSi2(111) with Ta-terminated WC-type TaN(0001), in which the guest changes", "S in place of Si at the interfaces of CoSi2 (fluorite), in which the other material or the faces that meet changes"], "method": "Plane-wave PAW r²SCAN, at a cutoff of 510 eV, with no spin–orbit coupling, zero-point energy or entropy. The periodic cell has 189 sites and one guest for every 0.86 nm² of the interface, 9.9 Å from its images. Its size is fixed, and its second interface, whose atoms are held, is 15.5 Å away across the CoSi2. The learned potential PET-MAD proposed forms at the interface from 78 starts. r²SCAN relaxed 6 of those forms, mostly the likeliest to be lowest. The perfect crystal, in a cell of 96 sites, was searched likewise. Throughout, the perfect crystal included, the guest replaces one Si atom. It may prefer another sort of site, which isn't compared here. A guest beside a vacancy wasn't tried, and a large one may lie lower there. Nor was it tried on the sites of the TaN or inside that, where it may lie lower. Relaxations ran to 0.015 eV/Å, looser than the program's default, on 4 k-points with a Gaussian smearing of 0.25 eV. Each energy is a single point on 24 k-points, at a smearing of 0.15 eV, with a search for lower electronic states, extrapolated to no smearing. In those the program solves a few k-points and interpolates to the rest, which isn't its default, and the search's trials take a coarser mesh. The other cells' meshes are about as dense. The other methods are such single points on r²SCAN's lowest structures, scaled to their own volume of CoSi2: PBEsol (480 eV, lengths × 0.9993) and RPBE (480 eV, lengths × 1.0144). Neighbours are an element's atoms up to 1.25 times as far as its nearest. A segregation energy is a form's energy less that of the guest's lowest form in the perfect crystal, so a negative one means that the interface binds it. Whether the guest would dissolve or precipitate isn't tested.", "known_errors": "In our tests on 6 cases at interfaces, twice the area moved the lowest segregation energy by 0.04 eV on average (8% of the mean size, and at most 0.11 eV), and the change in the work of separation by 0.07 eV on average (8% of the mean size, and at most 0.18 eV). Harder searches on other potentials found a form over 0.05 eV lower, in the bulk or at the interface, in none of 20 random cases, and on the faces in 4 of 20. None of those tests had a compound wire or SiO2. ", "lab_check": "Too few measurements could be compared to pass or fail our segregation energies at interfaces. Against the only one, a loosely measured enthalpy at Al's interface with Al₂O₃, r²SCAN bound the guest too weakly, by 57% of the measured size.", "clean_interface": {"method": "r²SCAN", "surface_cells_of_wire_and_partner": [7, 12], "angle_between_their_shortest_lattice_vectors_deg": 10.9, "wire_strain_percent": 0, "partner_principal_strains_percent": [-2.2, -2.2], "wire_thickness_A": 15.5, "partner_thickness_A": 11.0, "wire_atoms_in_a_full_layer": 21, "wire_atoms_added_at_the_interface": 0, "wires_outer_layers": [{"atoms": 21, "spacing_from_the_partners_first_layer_A": 2.78}], "pairs_across_the_interface": {"Co-N": {"shortest_A": 3.96}, "Co-Ta": {"shortest_A": 2.75, "within_3.55_A": {"pairs_per_nm2": 21.0, "mean_A": 3.06}}, "Si-N": {"shortest_A": 3.57}, "Si-Ta": {"shortest_A": 2.42, "within_3.37_A": {"pairs_per_nm2": 25.7, "mean_A": 2.79}}}, "a_layer_of_the_wire": "It has 3 planes, over which its values are means. The outermost plane is 2.15 Å from the partner's first layer.", "work_of_separation_J_m2": 3.88, "work_of_parting_one_layer_within_the_wire_J_m2": 2.96, "found_by": "learned potentials' searches over translations and the number of the wire's formula units, with the lowest forms relaxed in r²SCAN. The orientation and termination were chosen, and the interface was kept sharp."}, "in_the_perfect_crystal": [{"form": "in place of Si", "r²SCAN": {"site_without_the_guest": {"neighbours": "4 Co at a mean 2.30 Å and 6 Si at a mean 2.66 Å", "Voronoi_volume_A3": 13.5}, "guest_to_neighbours_A": {"Co": [2.2, 2.2, 2.2, 2.2], "Si": [2.74, 2.74, 2.75, 2.75, 2.75, 2.76]}, "guest_Voronoi_volume_A3": 13.4, "largest_move_of_the_host_A": 0.11, "guest_Bader_charge_e": -0.65}}], "at_the_interface": [{"form": "in place of Si, 1.2 Å from the plane", "such_places_per_nm2": 1.17, "r²SCAN": {"site_without_the_guest": {"neighbours": "3 Co at a mean 2.23 Å, 3 Si at a mean 2.53 Å and 1 Ta at a mean 2.42 Å", "Voronoi_volume_A3": 13.6}, "guest_off_that_site_A": 0.32, "guest_to_neighbours_A": {"Co": [2.14, 2.16, 2.16], "Ta": [2.33], "Si": [2.55, 2.58, 2.6]}, "guest_Voronoi_volume_A3": 13.4, "largest_move_of_the_host_A": 0.3, "guest_Bader_charge_e": -0.92, "segregation_energy_eV": -1.04}}, {"form": "in place of Si, 1.0 Å from the plane (the roomiest site)", "such_places_per_nm2": 1.17, "r²SCAN": {"site_without_the_guest": {"neighbours": "3 Co at a mean 2.28 Å, 3 Si at a mean 2.64 Å and 3 Ta at a mean 2.70 Å", "Voronoi_volume_A3": 14.0}, "guest_to_neighbours_A": {"Co": [2.18, 2.23, 2.32], "Ta": [2.42, 2.56, 2.58], "Si": [2.79, 2.99, 3.0, 3.46, 3.46]}, "guest_Voronoi_volume_A3": 13.6, "largest_move_of_the_host_A": 0.25, "guest_Bader_charge_e": -1.04, "segregation_energy_eV": -0.88}}, {"form": "in place of Si, 1.0 Å from the plane", "such_places_per_nm2": 1.17, "r²SCAN": {"site_without_the_guest": {"neighbours": "3 Co at a mean 2.28 Å, 3 Ta at a mean 2.74 Å and 3 Si at a mean 2.61 Å", "Voronoi_volume_A3": 13.8}, "guest_off_that_site_A": 0.33, "guest_to_neighbours_A": {"Co": [2.14, 2.22, 2.46], "Ta": [2.4, 2.51, 2.68], "Si": [2.76, 2.85, 3.07, 3.45]}, "guest_Voronoi_volume_A3": 13.7, "largest_move_of_the_host_A": 0.33, "guest_Bader_charge_e": -1.02, "segregation_energy_eV": -0.79}}, {"form": "in place of Si, 1.0 Å from the plane", "such_places_per_nm2": 1.17, "r²SCAN": {"site_without_the_guest": {"neighbours": "3 Co at a mean 2.28 Å, 3 Si at a mean 2.62 Å and 3 Ta at a mean 2.72 Å", "Voronoi_volume_A3": 13.7}, "guest_off_that_site_A": 0.34, "guest_to_neighbours_A": {"Co": [2.14, 2.21], "Ta": [2.35, 2.55, 2.61], "Si": [2.59, 2.97, 3.11]}, "guest_Voronoi_volume_A3": 13.8, "largest_move_of_the_host_A": 0.2, "guest_Bader_charge_e": -1.04, "segregation_energy_eV": -0.7}}, {"form": "in place of Si, 1.0 Å from the plane", "such_places_per_nm2": 1.17, "r²SCAN": {"site_without_the_guest": {"neighbours": "3 Co at a mean 2.23 Å, 3 Si at a mean 2.59 Å and 3 Ta at a mean 2.76 Å", "Voronoi_volume_A3": 13.0}, "guest_to_neighbours_A": {"Co": [2.14, 2.14, 2.2], "Ta": [2.36, 2.68], "Si": [2.59, 2.82, 2.86]}, "guest_Voronoi_volume_A3": 13.0, "largest_move_of_the_host_A": 0.17, "guest_Bader_charge_e": -1.01, "segregation_energy_eV": -0.48}}, {"form": "in place of Si, 1.1 Å from the plane (the tightest site)", "such_places_per_nm2": 1.17, "r²SCAN": {"site_without_the_guest": {"neighbours": "3 Co at a mean 2.20 Å, 3 Si at a mean 2.57 Å and 3 Ta at a mean 2.72 Å", "Voronoi_volume_A3": 12.6}, "guest_to_neighbours_A": {"Co": [2.09, 2.15, 2.18], "Ta": [2.35, 2.79, 2.91], "Si": [2.54, 2.77, 2.87]}, "guest_Voronoi_volume_A3": 12.6, "largest_move_of_the_host_A": 0.24, "guest_Bader_charge_e": -1.03, "segregation_energy_eV": -0.26}}], "lowest_form": {"segregation_energy_eV": {"r²SCAN": -1.04, "PBEsol": -0.99, "RPBE": -0.93}, "agreement": "The methods agree on the sign. In r²SCAN, PBEsol and RPBE the interface binds the guest. They span 0.11 eV, or 11% of the largest."}, "cohesion": {"method": "The cell is parted between its two materials by 13 Å of vacuum, with a dipole correction, and relaxed. The change in the work of separation is the guest's energy on the faces less that in its lowest form at the interface (Rice and Wang's measure), so a positive one strengthens it and a negative one embrittles it. This is ideal brittle parting, with no plasticity, and it matters only as far as the guest gathers there. r²SCAN relaxed 2 of the potential's forms on the faces. The two materials stay joined at the cell's second interface.", "lab_check": "This sort missed its lab check, of the sign of a guest's effect on adhesion. With the guest in the lowest form that counted on either face, r²SCAN (in some cases r²SCAN+rVV10) had the right sign in 12 of 13 cases where it lowers a measured adhesion, and in 6 of 11 where it raises one (3 of 11 before we found values on oxides' faces unsound, and stopped counting them). With the guest kept on the wire's face those were 9 of 13 and 9 of 11. Most of the measurements are loose, and a bare face can be far more reactive than a real one.", "with_the_guest_on_the_face_of_the_wire": {"form": "in place of Si, 0.2 Å beyond the outermost plane of the face of CoSi2", "r²SCAN": {"site_without_the_guest": {"neighbours": "3 Co at a mean 2.27 Å and 3 Si at a mean 2.59 Å"}, "guest_to_neighbours_A": {"Co": [2.2, 2.2, 2.2], "Si": [2.77, 2.77, 2.77]}, "largest_move_of_the_host_A": 0.13, "guest_Bader_charge_e": -0.59, "change_in_work_function_eV": -0.05, "segregation_energy_eV": -2.01}, "change_in_work_of_separation_eV_per_guest": {"r²SCAN": -0.97, "PBEsol": -0.82, "RPBE": -0.98}, "at_this_coverage": {"r²SCAN": {"J_m2": -0.18, "percent_of_the_clean_work": -4.7}}, "agreement": "The methods agree on the sign. In r²SCAN, PBEsol and RPBE it lowers the work of this parting, which isn't the easiest. They span 0.16 eV, or 16% of the largest."}, "with_the_guest_on_the_face_of_the_other_material": {"form": "1.8 Å beyond the outermost plane of the face of TaN, with one Si site left empty on the other face", "r²SCAN": {"site_without_the_guest": {"neighbours": "3 Co at a mean 2.27 Å and 3 Si at a mean 2.59 Å"}, "guest_to_neighbours_A": {"Ta": [2.46, 2.46, 2.47], "N": [3.23]}, "largest_move_of_the_host_A": 0.06, "guest_Bader_charge_e": -1.03, "change_in_work_function_eV": -0.04, "segregation_energy_eV": -3.25}, "change_in_work_of_separation_eV_per_guest": {"r²SCAN": -2.21, "PBEsol": -1.81, "RPBE": -2.4}, "at_this_coverage": {"r²SCAN": {"J_m2": -0.41, "percent_of_the_clean_work": -10.7}}, "agreement": "The methods agree on the sign. In r²SCAN, PBEsol and RPBE it lowers the work of separation of the interface. They span 0.59 eV, or 25% of the largest."}, "notes_on_the_results": {"doubts": ["The clean CoSi2 parts more easily within itself, so this isn't where the joint would break, and its own atoms may also gain by staying on the other face."]}}, "structure": {"about": "The lowest form at the interface, relaxed in r²SCAN, in Å, from the guest outwards. The interface is normal to z.", "cell": [[9.396, 3.255, 0.0], [-7.517, 6.51, 0.0], [-0.164, 0.915, 26.537]], "atoms": "S 0.00 0.00 0.00; Co 1.83 1.03 -0.43; Co -1.86 1.02 -0.37; Co -0.03 -2.12 -0.39; Ta -0.08 -0.09 2.33; Si -0.01 2.21 -1.28; Si 1.92 -1.15 -1.29; Si -1.96 -1.13 -1.28; Si -1.88 1.08 -2.74; Si -0.01 -2.17 -2.75; Si 1.88 1.07 -2.76; Ta 1.82 2.03 2.37; Ta 2.71 -0.64 2.32; Ta -0.98 2.60 2.34; Ta 0.80 -2.78 2.37; Ta -2.85 0.50 2.39; Ta -1.96 -2.21 2.34; Si 3.79 0.10 0.16; Si -2.06 3.20 0.16; Si 1.96 3.32 0.20; Si -1.79 -3.42 0.17; Si 1.89 -3.41 0.19; Si -3.94 -0.01 0.19; Co 0.00 2.16 -3.51; N 0.25 1.52 3.84; Co -1.89 -1.09 -3.51; Co 1.89 -1.10 -3.52; N 1.16 -1.17 3.83; N -1.63 -0.61 3.84; Co -0.11 4.23 -0.24; Co 3.71 -2.10 -0.24; Si 0.00 -0.01 -4.29; Co -3.67 -2.24 -0.24; Si 3.75 2.12 -1.28; Si -3.77 2.15 -1.28; Si -0.04 -4.35 -1.28; N 3.06 0.98 3.80; N -2.57 2.11 3.81; Si -0.01 4.33 -2.72; N -0.73 -3.35 3.80; Si 3.76 -2.18 -2.72; Si -3.76 -2.19 -2.72; Ta -0.08 -0.09 5.26; Ta 0.85 4.78 2.29; Ta 4.65 1.55 2.29; Ta -3.84 3.20 2.28; Co -3.73 2.20 -3.53; Co -0.04 -4.34 -3.53; Co 3.77 2.13 -3.54; N 2.12 3.70 3.76; N -0.70 4.26 3.73; Si 1.88 3.24 -4.31; Si -3.75 0.01 -4.31; Si -1.90 -3.24 -4.30; Si -1.85 3.27 -4.31; Si 1.87 -3.26 -4.31; Si 3.77 -0.03 -4.31; N 4.00 -1.72 3.73; Co -5.67 1.06 -0.71; N -4.46 -0.08 3.76; Si 5.62 -1.11 -1.21; Ta 1.80 2.08 5.25; Ta 2.74 -0.63 5.23; Ta -1.02 2.63 5.23; Ta 0.86 -2.81 5.23; Ta -2.90 0.46 5.24; Ta -1.97 -2.26 5.22; Ta 5.57 -1.16 2.08; Ta -5.71 1.01 2.20; Si -1.86 -1.06 -5.83; Si 0.02 2.18 -5.82; Si 1.90 -1.07 -5.83; Si -5.63 1.08 -2.92; Co 0.03 0.02 -6.59; Co 5.64 -1.09 -3.48; N 0.23 1.54 6.70; N 1.18 -1.18 6.69; N -1.65 -0.64 6.68; N 5.86 0.46 3.73; N -5.41 2.63 3.75; Ta 4.61 1.54 5.21; Ta 0.86 4.79 5.21; Ta -3.84 3.17 5.21; Si 0.02 -4.32 -5.84; Si -3.73 2.20 -5.84; Si 3.78 2.19 -5.84; N 3.05 0.99 6.69; N -2.59 2.09 6.68; N -0.72 -3.36 6.67; Co -1.86 -3.23 -6.60; Co -3.73 0.03 -6.60; Co 1.90 -3.23 -6.60; Co -1.84 3.28 -6.60; Co 1.89 3.28 -6.60; Co 3.79 0.03 -6.60; Si -1.85 1.11 -7.35; Ta 5.55 -1.17 5.17; Si 0.03 -2.14 -7.38; Si 1.91 1.11 -7.37; Ta -5.72 1.00 5.20; N 2.11 3.70 6.69; N -0.72 4.25 6.66; N 3.99 -1.72 6.67; N -4.48 -0.09 6.67; Ta -0.08 -0.10 8.14; Si 5.66 -1.06 -5.82; Si -3.73 -2.14 -7.38; Si 3.79 -2.14 -7.35; Ta 2.73 -0.64 8.14; Ta -1.03 2.62 8.15; Ta 0.86 -2.82 8.12; Ta 1.79 2.07 8.19; Ta -2.91 0.45 8.12; Ta -1.97 -2.27 8.11; N 5.86 0.45 6.66; Si 0.07 0.03 -8.88; N -5.40 2.61 6.67; Si -5.62 1.11 -7.36; Ta 0.85 4.78 8.13; Ta 4.61 1.54 8.13; Ta -3.85 3.16 8.14; Si -3.71 0.04 -8.89; Si -1.83 -3.20 -8.90; Si 1.92 -3.20 -8.89; Si -1.82 3.31 -8.89; Si 1.90 3.29 -8.88; Si 3.81 0.08 -8.89; N -1.64 -0.65 9.54; N 1.18 -1.21 9.56; N 0.23 1.52 9.63; Co -1.79 1.12 -9.66; Ta 5.54 -1.18 8.10; Co 0.05 -2.12 -9.70; Co 1.93 1.14 -9.69; Ta -5.73 0.99 8.14; N -0.73 -3.37 9.53; N -2.59 2.08 9.58; N 3.04 0.99 9.63; N -0.75 4.24 9.56; N 3.97 -1.73 9.58; N 2.09 3.69 9.63; N -4.47 -0.08 9.56; Co 3.81 -2.08 -9.66; Co -3.70 -2.11 -9.70; Si -1.82 -1.02 -10.46; Si 1.92 -1.02 -10.46; Si 0.06 2.23 -10.45; Si 7.54 -2.14 -7.38; Ta -0.08 -0.14 11.04; Si -3.71 2.22 -10.25; N 5.85 0.46 9.53; Co -5.63 1.12 -9.66; N -5.41 2.60 9.58; Si 0.05 -4.29 -10.47; Ta -2.83 0.45 10.99; Ta 0.81 -2.89 10.98; Ta 2.68 -0.65 11.07; Ta -1.01 2.66 11.07; Ta -1.97 -2.27 11.04; Ta 1.79 2.07 11.28; Si -5.59 -1.03 -10.46; Si 5.69 -1.02 -10.47; Ta 0.81 4.80 11.03; Ta 4.64 1.55 11.03; Si -1.78 1.16 -11.91; Si 0.11 -2.10 -11.94; Si 1.95 1.16 -11.95; Ta -3.85 3.16 11.13; Ta 5.50 -1.12 10.97; Co 7.56 -2.11 -9.70; Ta -5.70 0.94 11.07; Si -3.71 -2.05 -11.94; Si 3.82 -2.07 -11.91; Co 1.86 -1.00 -12.88; Co 0.12 2.32 -12.88; Co -1.80 -1.01 -12.93; Co -3.69 2.25 -12.45; Si -5.59 1.14 -11.92; Si -0.13 1.12 13.19; Si 1.94 -2.30 13.16; Si -1.81 -3.17 -13.04; Co 0.05 -4.27 -12.95; Si 3.57 0.90 13.19; Si -3.90 1.15 13.17; Si -2.09 4.13 13.16; Si 1.91 4.21 13.19; Co -5.53 -1.09 -12.88; Co 5.71 -1.00 -12.95; Si 7.56 -2.12 -11.94"}, "run_times": ["relaxations with the learned potential PET-MAD, which propose the guest's sites, 3 runs (96 to 189 atoms): 60 to 441 s each on 16 vCPUs (AMD EPYC, Intel Xeon).", "r²SCAN relaxation, 10 runs (96 to 189 atoms): 67 to 910 s each on 8 vCPUs (AMD EPYC, Intel Xeon).", "r²SCAN single point, with a search for lower electronic states, in the DFT code, 2 runs (96 atoms): 477 to 478 s each on 8 vCPUs (AMD EPYC).", "PBEsol stresses of the perfect crystal, for its lattice, in the DFT code (3 atoms): 6 s on 16 vCPUs (AMD EPYC).", "PBEsol single point, with a search for lower electronic states, in the DFT code, 2 runs (96 atoms): 275 to 282 s each on 8 vCPUs (AMD EPYC).", "RPBE stresses of the perfect crystal, for its lattice, in the DFT code (3 atoms): 6 s on 16 vCPUs (AMD EPYC).", "RPBE single point, with a search for lower electronic states, in the DFT code, 2 runs (96 atoms): 225 to 340 s each on 8 vCPUs (AMD EPYC).", "r²SCAN single point, with a search for lower electronic states, in the DFT code, 4 runs (189 atoms): 69 to 684 s each on one H200.", "r²SCAN single point, with a search for lower electronic states, in the DFT code, 6 runs (189 atoms): 1,112 to 2,450 s each on 16 vCPUs (AMD EPYC, Intel Xeon).", "PBEsol single point, with a search for lower electronic states, in the DFT code, 5 runs (189 atoms): 30 to 44 s each on one H200.", "RPBE single point, with a search for lower electronic states, in the DFT code, 5 runs (189 atoms): 30 to 46 s each on one H200.", "r²SCAN relaxation, 4 runs (189 atoms): 16 to 21 s each on one H200."]}